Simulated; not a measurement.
{"formula": "KHF2", "space_group": "I4/mcm", "property": "electric field gradients and quadrupole couplings", "method": {"name": "r²SCAN", "program": "dft", "known_error": "In our tests on 74 crystals, 83 quadrupole couplings of various elements lay typically 10% from the measured ones, and within 25% four times in five, though small ones can be far off."}, "notes": ["The gradients are for atoms at rest. Vzz is the tensor's principal value of largest size. A coupling is the size of eQVzz/h, for the isotope's tabulated quadrupole moment Q (Stone, IAEA, INDC(NDS)-0833, 2021).", "Our tests had no ²H.", "The remaining notes are on the crystal's structure and ground state.", "The gap of a halide in r²SCAN is typically 25 to 35% too narrow, by our tests."], "structure": {"cell": {"a": 5.615, "c": 6.731}, "sites": [["K", "4a", 0, 0, 0.25], ["H", "4d", 0, 0.5, 0], ["F", "8h", 0.1434, 0.6434, 0]], "relaxed_in": "r²SCAN", "starting_structure": "a measured one from the Crystallography Open Database"}, "values": {"sites": {"K": {"Vzz_1e21_V_per_m2": 0.046, "asymmetry": 0.0, "Vzz_axis": "along c", "isotope": "39K", "quadrupole_coupling_size_MHz": 0.068, "highest_NQR_line_MHz": 0.034}, "H": {"Vzz_1e21_V_per_m2": 0.78, "asymmetry": 0.04, "isotope": "2H", "quadrupole_coupling_size_MHz": 0.054, "highest_NQR_line_MHz": 0.041}, "F": {"Vzz_1e21_V_per_m2": 9.94, "asymmetry": 0.07}}}, "ground_state": {"method": "r²SCAN", "program": "dft", "energy_above_hull_meV_per_atom": 0, "magnetic_order": "none"}, "run_times": {"this_property": ["r²SCAN single point with electric field gradients (8 atoms, 7×7×7 k-mesh): 3 s on 4 vCPUs (AMD EPYC)."]}}